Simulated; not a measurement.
{"material": "AlN with Zn on 16.7% of the cation sites and Ti on 16.7% of the cation sites, as a (0001) film at +1% biaxial strain", "series": ["AlN with 8 X on cation sites and 8 Ti on cation sites, in a cell of 48 formula units, as a film at +1% strain: the element X changes", "AlN with n Zn on cation sites and n Ti on cation sites, in a cell of 48 formula units, as a film at +1% strain: the number n changes", "AlN with 8 Zn on cation sites and 8 Ti on cation sites, in a cell of 48 formula units, as a film: the strain changes", "AlN with 8 Zn on cation sites and 8 X on cation sites, in a cell of 48 formula units, as a film at +1% strain: the element X changes"], "method": "Plane-wave PAW DFT in our DFT code, with static nuclei, in a neutral periodic cell of 48 formula units, Al32Zn8Ti8N48. Structures were searched with the learned potential PET-MAD, which also proposed the steps, and relaxed on r²SCAN+rVV10's forces at the k-point (¼, ¼, ¼). Values in r²SCAN, PBEsol and LDA are each relaxed again in that functional, on its own lattice, and HSE06's are single points on the r²SCAN+rVV10 structures. Energies, gaps and charges are taken on four k-points that include Γ, after a search for lower electronic states, which also tries spin in the main method, and in the others if the gap is narrow. A gap is between the last filled and the first empty level there, a defect's included. The smooth cutoff is centred at 570 eV, or 510 eV in HSE06. The film is a bulk cell with no surfaces, whose plane is held at this strain from the same composition's stress-free wurtzite phase (positive is tensile). Its height is free. The cations are in one fixed quasi-random arrangement. Coordinations are Hoppe's effective ones, with their weighted bond lengths. The layered structure is the wurtzite's own cell, relaxed with each column's mean buckling held at zero, so it needn't be a minimum. Two cells' levels are lined up by the mean electrostatic potential at their N atoms. There is no vibrational, surface or interface energy.", "known_errors": ["The checks against measurements give mean differences, for r²SCAN+rVV10 unless another method is named. Our marks were set beforehand. A value's is in brackets, and changes between compositions or stresses have to be within 50% of their size, with 80% going the right way.", "The lattice constant a, against AlScN and GaScN films: 0.8% off on 13 values (mark 1%); the changes are 31% off; 9 of 9 go the right way. This met our marks.", "The ratio c/a, against AlScN, AlBN, GaScN and ZnMgO films: 0.9% off on 20 values (mark 1.5%); the changes are 33% off; 12 of 12 go the right way. This met our marks.", "The HSE06 gap, against AlScN, AlBN, AlYN and ZnMgO films: 12% off on 13 values (mark 10%); the changes are 39% off; 7 of 8 go the right way. This missed our marks.", "The dopant's share past which rock salt is lower than wurtzite, against where it first appears in films: 33% off on 4 values (mark 25%). This missed our marks. It's 49% against 35 to 40% in AlScN, 37% against 58% in ZnMgO, and 19% against 30% in AlCrN.", "Other dopants weren't checked, nor the effects of vacancies or strain.", "VASP's r²SCAN+rVV10 differs by 1% on 7 energies (of 339 meV per formula unit on average).", "In undoped crystals, on 33 energies (of 350 meV per formula unit on average), the differences from the RPA are 3% for r²SCAN+rVV10, 5% for r²SCAN, 9% for PBEsol, 6% for LDA and 4% for HSE06.", "A doped cell's stress-free phases are searched twice, the second time harder. So a lower form may remain.", "Another quasi-random arrangement of the dopants changed 36 energies between phases by 5% on average, and 27 meV per formula unit at most."], "energy_over_the_wurtzite_phase_meV_per_formula_unit": {"layered hexagonal (held flat)": {"r²SCAN+rVV10": 260.7, "r²SCAN": 268.8, "PBEsol": 228.3, "LDA": 228.2, "HSE06": 265.5, "methods_agree_on_the_sign": "yes"}}, "lowest_of_these": {"r²SCAN+rVV10": "wurtzite", "r²SCAN": "wurtzite", "PBEsol": "wurtzite", "LDA": "wurtzite", "HSE06": "wurtzite"}, "changes": {"from": "AlN with Zn on 16.7% of the cation sites and Ti on 16.7% of the cation sites, as a (0001) film at 0% biaxial strain", "the layered hexagonal (held flat) phase's energy over the wurtzite phase's, in meV per formula unit": {"r²SCAN+rVV10": -67.2, "r²SCAN": -65.7, "PBEsol": -65.0, "LDA": -68.2, "HSE06": -66.0, "methods_agree_on_the_sign": "yes"}, "the wurtzite phase's gap, in eV": {"r²SCAN+rVV10": 0.05, "r²SCAN": 0.05, "PBEsol": 0.05, "LDA": 0.04, "HSE06": 0.06, "methods_agree_on_the_sign": "yes"}, "the wurtzite phase's last filled and first empty levels, in eV": {"HSE06": [-0.02, 0.03]}}, "phases": {"wurtzite": {"search": "PET-MAD relaxed 17 starts, of which 17 kept this phase, and r²SCAN+rVV10 refined 1.", "r²SCAN+rVV10": {"a_A": 3.195, "c_A": 4.986, "c_over_a": 1.56, "mean_u": 0.3871, "least_and_most_buckling_of_a_column_A": [0.43, 0.64], "volume_per_cation_site_A3": 22.04, "by_element": {"Al": {"coordination": 3.9, "bond_A": 1.898, "bader_charge_e": 2.5}, "Zn": {"coordination": 3.9, "bond_A": 2.033, "bader_charge_e": 1.11}, "Ti": {"coordination": 3.9, "bond_A": 1.927, "bader_charge_e": 2.04}, "N": {"coordination": 3.9, "bond_A": 1.919, "bader_charge_e": -2.19}}, "mean_stress_in_the_plane_GPa": 3.7}, "r²SCAN": {"a_A": 3.2, "c_A": 4.997}, "PBEsol": {"a_A": 3.2, "c_A": 4.984}, "LDA": {"a_A": 3.174, "c_A": 4.938}, "gap_eV": {"r²SCAN+rVV10": 1.62, "r²SCAN": 1.63, "PBEsol": 1.4, "LDA": 1.36, "HSE06": 2.55}}, "layered hexagonal (held flat)": {"r²SCAN+rVV10": {"a_A": 3.195, "c_A": 4.455, "c_over_a": 1.394, "mean_u": 0.5, "least_and_most_buckling_of_a_column_A": [0.0, 0.0], "volume_per_cation_site_A3": 19.7, "by_element": {"Al": {"coordination": 3.7, "bond_A": 1.855, "bader_charge_e": 2.52}, "Zn": {"coordination": 3.7, "bond_A": 1.956, "bader_charge_e": 1.14}, "Ti": {"coordination": 4.0, "bond_A": 1.913, "bader_charge_e": 2.04}, "N": {"coordination": 3.7, "bond_A": 1.878, "bader_charge_e": -2.21}}, "mean_stress_in_the_plane_GPa": -22.3}, "r²SCAN": {"a_A": 3.2, "c_A": 4.472}, "PBEsol": {"a_A": 3.2, "c_A": 4.452}, "LDA": {"a_A": 3.174, "c_A": 4.403}, "gap_eV": {"r²SCAN+rVV10": 0.44, "r²SCAN": 0.48, "PBEsol": 0.23, "LDA": 0.15, "HSE06": 1.39}, "last_filled_and_first_empty_levels'_shifts_from_the_wurtzite_phase_eV": {"HSE06": [0.8, -0.36]}}}, "r²SCAN+rVV10_structure_of_the_wurtzite_phase": {"cell_A": [[9.586, 0.0, 0.0], [0.0, 11.069, 0.0], [0.0, 0.0, 9.972]], "fractional_positions": {"Al": "0.9958 0.0026 0.0001; 0.1654 0.2457 0.0022; 0.0031 0.1635 0.2518; 0.9956 0.0029 0.5037; 0.1663 0.2468 0.5050; 0.9997 0.1675 0.7504; 0.1645 0.4124 0.7465; 0.9963 0.6702 0.2550; 0.1649 0.9246 0.2512; 0.9985 0.4986 0.5081; 0.9927 0.6677 0.7452; 0.1649 0.9234 0.7491; 0.3306 0.1646 0.2518; 0.5011 0.4097 0.2507; 0.5010 0.2458 0.5044; 0.3339 0.4981 0.0014; 0.5039 0.7515 0.9930; 0.5016 0.9251 0.2551; 0.5068 0.7559 0.5032; 0.5009 0.9162 0.7507; 0.8340 0.2447 0.9967; 0.6655 0.1624 0.2529; 0.6673 0.9999 0.5009; 0.8333 0.2450 0.5030; 0.6670 0.1641 0.7473; 0.8307 0.4140 0.7476; 0.6634 0.4991 0.9949; 0.8324 0.9233 0.2546; 0.6680 0.4990 0.5045; 0.8317 0.7548 0.5023; 0.6683 0.6671 0.7514; 0.8330 0.9198 0.7514", "Zn": "0.1675 0.4089 0.2538; 0.3406 0.9975 0.0010; 0.3399 0.0049 0.5040; 0.3342 0.1619 0.7475; 0.5041 0.4128 0.7474; 0.3374 0.6713 0.7484; 0.6671 0.9964 0.0002; 0.8251 0.7582 0.9979", "Ti": "0.0002 0.4989 0.9927; 0.1634 0.7547 0.9946; 0.1649 0.7547 0.5012; 0.4990 0.2483 0.9937; 0.3353 0.6680 0.2373; 0.3329 0.4965 0.5005; 0.8358 0.4127 0.2477; 0.6705 0.6685 0.2459", "N": "0.9983 0.0008 0.1927; 0.1638 0.2403 0.1901; 0.9988 0.1667 0.4418; 0.1612 0.4178 0.4548; 0.9990 0.0038 0.6917; 0.1545 0.2535 0.6916; 0.9998 0.1685 0.9427; 0.1695 0.4152 0.9428; 0.9925 0.5089 0.1879; 0.1591 0.7531 0.1953; 0.9960 0.6631 0.4456; 0.1499 0.9123 0.4398; 0.9971 0.5001 0.6988; 0.1523 0.7559 0.6905; 0.0041 0.6612 0.9365; 0.1553 0.9150 0.9410; 0.3326 0.9983 0.2078; 0.5021 0.2475 0.1945; 0.3325 0.1808 0.4392; 0.5072 0.4153 0.4410; 0.3325 0.9862 0.7000; 0.5107 0.2441 0.6882; 0.3314 0.1746 0.9535; 0.4976 0.4202 0.9557; 0.3440 0.5017 0.1954; 0.5038 0.7548 0.1915; 0.3394 0.6705 0.4356; 0.5130 0.9115 0.4402; 0.3228 0.4975 0.6853; 0.5122 0.7511 0.6882; 0.3326 0.6659 0.9644; 0.5024 0.9056 0.9364; 0.6681 0.0013 0.2049; 0.8342 0.2469 0.1914; 0.6691 0.1673 0.4421; 0.8354 0.4152 0.4413; 0.6688 0.0001 0.6906; 0.8341 0.2504 0.6925; 0.6704 0.1750 0.9376; 0.8302 0.4140 0.9443; 0.6672 0.4954 0.1922; 0.8347 0.7542 0.2076; 0.6691 0.6643 0.4389; 0.8348 0.9178 0.4455; 0.6797 0.5061 0.6897; 0.8321 0.7518 0.6917; 0.6589 0.6588 0.9433; 0.8439 0.9225 0.9360"}}, "run_times": ["one phase's search with PET-MAD, and its r²SCAN+rVV10 relaxations in our DFT code, 2 runs (96 atoms): 131 to 194 s each on 8 vCPUs (AMD EPYC).", "one phase's r²SCAN+rVV10 relaxations in our DFT code as a clamped film, with starts and steps from PET-MAD (96 atoms): 103 s on 8 vCPUs (AMD EPYC).", "one route's r²SCAN+rVV10 relaxations and elastic bands in our DFT code, with starts and steps from PET-MAD (96 atoms): 736 s on 8 vCPUs (AMD EPYC 9755).", "r²SCAN+rVV10 single points in our DFT code, with a search for lower electronic states and Bader charges (96 atoms): 579 s on 8 vCPUs (AMD EPYC 9755).", "the phases, bands and saddle relaxed again in r²SCAN, in our DFT code, with steps from PET-MAD (96 atoms): 546 s on 8 vCPUs (AMD EPYC 9755).", "r²SCAN single points in our DFT code, with a search for lower electronic states (96 atoms): 659 s on 8 vCPUs (AMD EPYC 9755).", "the phases, bands and saddle relaxed again in PBEsol, in our DFT code, with steps from PET-MAD (96 atoms): 357 s on 8 vCPUs (AMD EPYC 9755).", "PBEsol single points in our DFT code, with a search for lower electronic states (96 atoms): 309 s on 8 vCPUs (AMD EPYC 9755).", "the phases, bands and saddle relaxed again in LDA, in our DFT code, with steps from PET-MAD (96 atoms): 356 s on 8 vCPUs (AMD EPYC 9755).", "LDA single points in our DFT code, with a search for lower electronic states (96 atoms): 217 s on 8 vCPUs (AMD EPYC 9755).", "HSE06 single points in our DFT code, with a search for lower electronic states (96 atoms): 74 s on one H100."]}